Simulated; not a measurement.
{"series": "Core levels after adsorption of GeH4 on monoclinic HfO₂(001)", "what_changes": "how the surface is ended", "about": "These values are gathered from the members' own records, and the series may have further members that aren't given here. A pair of members is compared in the methods that have both. The methods disagree on it if two put it in opposite orders, each by more than any stated margin, and it's otherwise too close to tell if one is within that margin. Signs are counted likewise. A percentage is null where the mean size is within the margin. Agreement between methods doesn't show that they're right.", "quantities": [{"quantity": "Ge 3d5/2 binding energy from the clean face's vacuum level, in eV", "methods_and_checks": ["Plane-wave PAW DFT in VASP 6.6.1, as the difference of total energies with and without a core hole, corrected on a surface for the hole's periodic images. Each functional takes the same structure, which r²SCAN+rVV10 in our DFT code relaxed, mostly from a learned potential's proposal. Each element's binding energies are tied to one measured line, so the functionals' agreement on their size shows little, and it's their changes between members that test them. The runs have a frozen core, and on our test molecules r²SCAN's 2p shifts of Al, Si, P and S were on average 6 to 7% larger than all-electron PySCF's, by up to 0.6 eV, and some metals' were off by as large a share or more. A small shift whose initial- and final-state parts nearly cancel can be off by a larger one. A member with unlike atoms of an element gives the sort that its note names. Unless the quantity names an element, that atom can be of another element from one member to the next, as the one that binds comes first. Outside metals each face has its own zero, its vacuum level, so a change of binding energy between faces includes that of their potentials, and spectra wouldn't show it as it stands. Members can differ in their site and coverage, and their own records have the known errors."], "members": [{"member": "bare monoclinic HfO₂(001)", "note": "3d5/2 of Ge in GeH4, bonded to 4 H; its sort is unchecked against measurements", "r²SCAN": 36.69, "HSE06": 36.75, "PBEsol": 36.58}, {"member": "fluorinated monoclinic HfO₂(001), with 7.6 bridging F per nm²", "note": "3d5/2 of Ge in GeH4, bonded to 4 H; its sort is unchecked against measurements", "r²SCAN": 36.6, "HSE06": 36.65, "PBEsol": 36.51}], "agreement": {"margin": 0.1, "all methods": {"on_each_member's_sign": {"agree": 2, "disagree": 0}, "on_each_pair's_order": {"agree": 0, "disagree": 0, "too_close_to_tell": 1}}, "HSE06 against r²SCAN": {"on_each_member's_sign": {"agree": 2, "disagree": 0}, "on_each_pair's_order": {"agree": 0, "disagree": 0, "too_close_to_tell": 1}, "mean_difference": 0.055, "mean_absolute_difference_as_percent_of_the_mean_size": 0.2, "mean_absolute_difference_in_changes_between_members_as_percent_of_their_mean_size": null}, "PBEsol against r²SCAN": {"on_each_member's_sign": {"agree": 2, "disagree": 0}, "on_each_pair's_order": {"agree": 0, "disagree": 0, "too_close_to_tell": 1}, "mean_difference": -0.1, "mean_absolute_difference_as_percent_of_the_mean_size": 0.3, "mean_absolute_difference_in_changes_between_members_as_percent_of_their_mean_size": null}}}, {"quantity": "shift from free GeH4's Ge bonded to 4 H, in eV", "methods_and_checks": ["Plane-wave PAW DFT in VASP 6.6.1, as the difference of total energies with and without a core hole, corrected on a surface for the hole's periodic images. Each functional takes the same structure, which r²SCAN+rVV10 in our DFT code relaxed, mostly from a learned potential's proposal. Each element's binding energies are tied to one measured line, so the functionals' agreement on their size shows little, and it's their changes between members that test them. The runs have a frozen core, and on our test molecules r²SCAN's 2p shifts of Al, Si, P and S were on average 6 to 7% larger than all-electron PySCF's, by up to 0.6 eV, and some metals' were off by as large a share or more. A small shift whose initial- and final-state parts nearly cancel can be off by a larger one. A member with unlike atoms of an element gives the sort that its note names. Unless the quantity names an element, that atom can be of another element from one member to the next, as the one that binds comes first. Outside metals each face has its own zero, its vacuum level, so a change of binding energy between faces includes that of their potentials, and spectra wouldn't show it as it stands. Members can differ in their site and coverage, and their own records have the known errors."], "members": [{"member": "bare monoclinic HfO₂(001)", "note": "3d5/2 of Ge in GeH4, bonded to 4 H; counted from free GeH4's Ge bonded to 4 H; its sort is unchecked against measurements", "r²SCAN": -0.16, "HSE06": -0.1, "PBEsol": -0.27}, {"member": "fluorinated monoclinic HfO₂(001), with 7.6 bridging F per nm²", "note": "3d5/2 of Ge in GeH4, bonded to 4 H; counted from free GeH4's Ge bonded to 4 H; its sort is unchecked against measurements", "r²SCAN": -0.25, "HSE06": -0.2, "PBEsol": -0.34}], "agreement": {"margin": 0.1, "all methods": {"on_each_member's_sign": {"agree": 1, "disagree": 0, "too_close_to_tell": 1}, "on_each_pair's_order": {"agree": 0, "disagree": 0, "too_close_to_tell": 1}}, "HSE06 against r²SCAN": {"on_each_member's_sign": {"agree": 1, "disagree": 0, "too_close_to_tell": 1}, "on_each_pair's_order": {"agree": 0, "disagree": 0, "too_close_to_tell": 1}, "mean_difference": 0.055, "mean_absolute_difference_as_percent_of_the_mean_size": 26.8, "mean_absolute_difference_in_changes_between_members_as_percent_of_their_mean_size": null}, "PBEsol against r²SCAN": {"on_each_member's_sign": {"agree": 2, "disagree": 0}, "on_each_pair's_order": {"agree": 0, "disagree": 0, "too_close_to_tell": 1}, "mean_difference": -0.1, "mean_absolute_difference_as_percent_of_the_mean_size": 48.8, "mean_absolute_difference_in_changes_between_members_as_percent_of_their_mean_size": null}}}, {"quantity": "shift from the substrate's own line, of a surface atom that the species has changed, in eV", "methods_and_checks": ["Plane-wave PAW DFT in VASP 6.6.1, as the difference of total energies with and without a core hole, corrected on a surface for the hole's periodic images. Each functional takes the same structure, which r²SCAN+rVV10 in our DFT code relaxed, mostly from a learned potential's proposal. Each element's binding energies are tied to one measured line, so the functionals' agreement on their size shows little, and it's their changes between members that test them. The runs have a frozen core, and on our test molecules r²SCAN's 2p shifts of Al, Si, P and S were on average 6 to 7% larger than all-electron PySCF's, by up to 0.6 eV, and some metals' were off by as large a share or more. A small shift whose initial- and final-state parts nearly cancel can be off by a larger one. A member with unlike atoms of an element gives the sort that its note names. Unless the quantity names an element, that atom can be of another element from one member to the next, as the one that binds comes first. Outside metals each face has its own zero, its vacuum level, so a change of binding energy between faces includes that of their potentials, and spectra wouldn't show it as it stands. Members can differ in their site and coverage, and their own records have the known errors."], "members": [{"member": "bare monoclinic HfO₂(001)", "note": "4f7/2 of surface Hf bonded to 5 O and H; its sort is unchecked against measurements", "r²SCAN": 0.01, "HSE06": 0.02, "PBEsol": 0.01}, {"member": "fluorinated monoclinic HfO₂(001), with 7.6 bridging F per nm²", "note": "4f7/2 of surface Hf bonded to 4 O, 2 F and H; its sort is unchecked against measurements", "r²SCAN": 0.12, "HSE06": 0.12, "PBEsol": 0.12}], "agreement": {"margin": 0.1, "all methods": {"on_each_member's_sign": {"agree": 1, "disagree": 0, "too_close_to_tell": 1}, "on_each_pair's_order": {"agree": 0, "disagree": 0, "too_close_to_tell": 1}}, "HSE06 against r²SCAN": {"on_each_member's_sign": {"agree": 1, "disagree": 0, "too_close_to_tell": 1}, "on_each_pair's_order": {"agree": 0, "disagree": 0, "too_close_to_tell": 1}, "mean_difference": 0.005, "mean_absolute_difference_as_percent_of_the_mean_size": null, "mean_absolute_difference_in_changes_between_members_as_percent_of_their_mean_size": 9.1}, "PBEsol against r²SCAN": {"on_each_member's_sign": {"agree": 1, "disagree": 0, "too_close_to_tell": 1}, "on_each_pair's_order": {"agree": 1, "disagree": 0}, "mean_difference": 0.0, "mean_absolute_difference_as_percent_of_the_mean_size": null, "mean_absolute_difference_in_changes_between_members_as_percent_of_their_mean_size": 0.0}}}]}